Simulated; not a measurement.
{"formula": "PbFePuO6", "space_group": "P-31c", "property": "Bader charges", "method": {"name": "r²SCAN+U (U = 2.5 eV on Fe and 1 eV on Pu), with Bader's analysis of the density", "program": "our DFT code", "known_error": "In our tests on over 100 crystals, our DFT code's and VASP's mean charges of an element differed by 0.01 e in the median, and by about 0.3 e at most, in perchlorates, where our DFT code's match a calculation with all the electrons."}, "notes": ["A Bader charge is not an oxidation state: in a salt it's usually smaller, and in an alloy it also counts how the atoms share the space.", "Our own script averages the atoms' charges, and gives any maximum of the density on a bond between two like atoms of a non-metal or metalloid to those atoms.", "The values leave out spin–orbit coupling.", "The remaining notes are on the crystal's structure and ground state.", "In our tests on oxides, the gap in r²SCAN with a U missed measured ones by 0.5 eV on average, and was about as often too wide as too narrow.", "With spin–orbit coupling a gap in r²SCAN+U is usually too narrow, so it needn't be nearer the real one than the gap without.", "r²SCAN+U can choose the wrong magnetic order, or give one to a crystal that really has none."], "caution": "The crystal's structure or ground state is in some doubt; see the notes after the results.", "structure": {"cell": {"a": 5.35, "c": 10.678}, "sites": [["Pb", "2b", 0, 0, 0], ["Fe", "2c", "1/3", "2/3", 0.25], ["Pu", "2d", "2/3", "1/3", 0.25], ["O", "12i", 0.0038, 0.3706, 0.6476]], "relaxed_in": "r²SCAN+U (U = 2.5 eV on Fe and 1 eV on Pu)", "starting_structure": "a calculated one from the Alexandria database"}, "values": {"mean_charges_e": {"Pb": 1.57, "Fe": 1.91, "Pu": 2.74, "O": -1.04}, "mean_basin_volumes_Å3": {"Pb": 21.7, "Fe": 7.8, "Pu": 13.2, "O": 15.0}}, "ground_state": {"method": "r²SCAN+U", "program": "our DFT code", "energy_above_hull_meV_per_atom": 177, "magnetic_order": "antiferromagnetic"}, "notes_on_the_results": {"notes": ["The remaining notes are on the crystal's structure and ground state.", "The ground state's moments on plutonium are the spins alone, without the orbital moments that spin–orbit coupling brings. The real moments on plutonium, and their order, may be quite different, or they may vanish.", "The ground state's band edges weren't searched for again with spin–orbit coupling, so its gap with that may be too wide."]}, "run_times": {"this_property": ["Our DFT code, r²SCAN+U single point with Bader charges (36 atoms, 96 k-points, spin-polarised): 2.2 min on 16 vCPUs (Intel Xeon)."]}}